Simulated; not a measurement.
{"formula": "La2Ni3IrP4", "space_group": "P-4m2", "property": "orbital make-up of the electronic states", "method": {"name": "r²SCAN, with Löwdin's projections of the states", "program": "our DFT code", "known_error": "In our tests on 61 crystals, our DFT code and VASP agreed within 0.05 eV on a centre and 1 point on a share nine times in ten, but another choice of orbitals often changes a share by 10 to 60% of itself, and typically moves a centre by 0.1 eV, or by 0.3 for an early metal's d and 0.7 for a metal's p."}, "notes": ["Our DFT code projects the states on free atoms' orbitals, made orthogonal by Löwdin's method, and our own script averages over energy, so counts and shares are approximate.", "A shell's centre is the mean energy of the middle 80% of its filled states, over all its element's atoms, and its marks are the means around their 10% and 90% points. Its count includes its share of the bonds, so a formally empty shell has one too.", "Energies are from the Fermi level, and states are counted down to −12 eV, or −17 for La 5d and P 3p. A shell may have gaps between its marks, so its centre is a mean and needn't be a level. Weight in a distant band can pull a mark far out, and the centre too.", "Densities of states are of both spins, and are converged to about 5%, except beside narrow peaks and in dips. Those at the Fermi level are averaged over about 0.1 eV, so beside a steep edge they take in its tail.", "The rest of the states lies in shells that aren't named, such as most elements' outer s, or in no orbital, as between the atoms. Most metals' empty p shells aren't projected on, so their neighbours' counts and shares take in part of that weight.", "The d shell of La is wide enough to take in part of the neighbours' states, so its weight in the filled states and at the Fermi level can be too high.", "The f shell of La is empty in the free atom, so its count is mixed in from other states, and its weight in the filled states and at the Fermi level depends much on the projection.", "These states are calculated without spin–orbit coupling, which would split Ir 5d.", "The remaining notes are on the crystal's structure and ground state.", "r²SCAN can give a metal moments that are too large, or that the real one lacks, and can choose the wrong order."], "caution": "The crystal's structure or ground state is in some doubt; see the notes after the results.", "values": {"filled_shells": {"La 5d": {"electrons_per_atom": 2.4, "centre_eV": null, "lower_mark_eV": null, "upper_mark_eV": -0.7}, "La 4f": {"electrons_per_atom": 0.2, "centre_eV": -2.35, "lower_mark_eV": -6.2, "upper_mark_eV": -0.4}, "Ni 3d": {"electrons_per_atom": 8.8, "centre_eV": -2.69, "lower_mark_eV": -4.6, "upper_mark_eV": -1.4}, "Ir 5d": {"electrons_per_atom": 8.0, "centre_eV": -3.52, "lower_mark_eV": -6.0, "upper_mark_eV": -1.2}, "P 3p": {"electrons_per_atom": 3.6, "centre_eV": -4.61, "lower_mark_eV": -7.0, "upper_mark_eV": -1.3}}, "states_at_the_fermi_level_per_eV_per_atom": 0.29, "mean_states_per_eV_per_atom_in_ranges_from_the_fermi_level": {"−1.5 to 0 eV": 0.47, "−0.3 to 0 eV": 0.33, "0 to 0.3 eV": 0.46, "0 to 1.5 eV": 0.39}, "shares_at_the_fermi_level_percent": {"Ni 3d": 32, "P 3p": 25, "La 5d": 17, "Ir 5d": 14, "La 4f": 4, "the rest": 8}, "states_at_the_fermi_level_per_eV_per_atom_of_its_element": {"La 5d": 0.25, "La 4f": 0.064, "Ni 3d": 0.31, "Ir 5d": 0.4, "P 3p": 0.18}}, "structure": {"cell": {"a": 4.1, "c": 9.435}, "sites": [["La", "2g", 0, 0.5, 0.2592], ["Ni", "1a", 0, 0, 0], ["Ni", "2g", 0, 0.5, 0.6085], ["Ir", "1b", 0.5, 0.5, 0], ["P", "1c", 0.5, 0.5, 0.5], ["P", "1d", 0, 0, 0.5], ["P", "2g", 0, 0.5, 0.8635]], "relaxed_in": "r²SCAN", "starting_structure": "a calculated one from the Alexandria database"}, "ground_state": {"method": "r²SCAN", "program": "our DFT code", "energy_above_hull_meV_per_atom": 64, "magnetic_order": "ferromagnetic", "kind_of_order_is_decided_in_this_method": false}, "notes_on_the_results": {"notes": ["Part of La 5d lies far down, among the s bands, which pull its lower mark down to −10.3 eV, and can pull its centre too, which comes out at −3.66 eV, so neither is given as a value.", "Within 1.5 eV of the Fermi level the density of states, per eV and atom and averaged over about 0.1 eV, is highest (0.78) at the lower end of that range. Within 1.5 eV of the Fermi level it is lowest (0.22) at +1.10 eV.", "The remaining notes are on the crystal's structure and ground state.", "The magnetic order is undecided, since the lowest states are too close to rank with confidence."]}, "run_times": {"this_property": ["Our DFT code, r²SCAN single point with density of states (10 atoms, 324 k-points, 1,792-point k-mesh for the density of states, spin-polarised): 69 s on 16 vCPUs (AMD EPYC)."]}}